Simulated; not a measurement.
{"formula": "Sr2WO5", "space_group": "Cmcm", "property": "dielectric response", "method": {"name": "r²SCAN perturbation theory, at 0 K", "program": "dft"}, "notes": ["The indices and the reflectance, at normal incidence, hold well below the gap and above the vibrations, and the polarisability is by Clausius and Mossotti's relation. A single permittivity is a mean over directions, and the single index and the reflectance follow from the mean electronic permittivity. The principal indices are listed lowest first, and the birefringence is their spread.", "Tensors have x along a and y in the plane of a and b, and a Born tensor is that of the atom at its site's listed position, with a row for each direction of the field. An element's sites are numbered in the structure's order.", "The listed frequencies are harmonic, at Γ and transverse, with each degenerate set given once, and a negative one is imaginary. Stability away from Γ wasn't calculated.", "The values leave out spin–orbit coupling.", "The remaining notes are on the crystal's structure and ground state.", "In a wide-gap oxide of Ti, V, Nb, Ta, Mo or W, the gap in r²SCAN is typically 0 to 15% below the measured edge of absorption, by our tests."], "caution": "The crystal's structure or ground state is in some doubt; see the notes after the results.", "structure": {"cell": {"a": 3.971, "b": 12.324, "c": 10.93}, "sites": [["Sr", "8f", 0, 0.1408, 0.0697], ["W", "4c", 0, 0.8449, 0.25], ["O", "4c", 0, 0.3286, 0.25], ["O", "8f", 0, 0.0497, 0.6292], ["O", "8f", 0, 0.2647, 0.6194]], "relaxed_in": "r²SCAN", "starting_structure": "a calculated one from the Alexandria database"}, "values": {"static_permittivity": null, "electronic_permittivity": 3.72, "ionic_permittivity": null, "refractive_index": 1.93, "principal_refractive_indices": [1.854, 1.917, 2.011], "birefringence": 0.156, "reflectance_below_the_gap": 0.1, "electronic_polarisability_Å3_per_formula_unit": 15.2, "static_permittivity_tensor": null, "electronic_permittivity_tensor": [[4.04, 0, 0], [0, 3.44, 0], [0, 0, 3.67]], "born_charges_e": [{"site": "Sr", "mean": 2.48, "tensor": [[2.12, 0, 0], [0, 2.66, 0.02], [0, 0.04, 2.66]]}, {"site": "W", "mean": 7.74, "tensor": [[9.94, 0, 0], [0, 6.01, 0], [0, 0, 7.28]]}, {"site": "O1", "mean": -3.03, "tensor": [[-7.05, 0, 0], [0, -0.97, 0], [0, 0, -1.06]]}, {"site": "O2", "mean": -2.36, "tensor": [[-1.28, 0, 0], [0, -2.85, -1.2], [0, -1.29, -2.95]]}, {"site": "O3", "mean": -2.48, "tensor": [[-2.29, 0, 0], [0, -2.32, 1.12], [0, 1.11, -2.82]]}], "infrared_active_frequencies_cm-1": [-242, 62, 152, 156, 167, 174, 219, 270, 320, 342, 367, 377, 489, 539, 555, 564, 657, 817], "permittivity_that_each_adds": null, "other_optical_frequencies_cm-1": [-240, 54, 64, 74, 80, 87, 141, 149, 155, 159, 160, 186, 193, 239, 281, 311, 347, 381, 425, 436, 440, 463, 541, 561, 595, 778, 821], "highest_polar_longitudinal_frequency_cm-1": 842}, "ground_state": {"method": "r²SCAN", "program": "dft", "energy_above_hull_meV_per_atom": 161, "magnetic_order": "none"}, "notes_on_the_results": {"notes": ["The static permittivity is too unsure to count as a result. A vibration at Γ is imaginary, at 242i cm⁻¹, so in r²SCAN the crystal would distort, unless zero-point motion or heat holds it. The ions' response holds only at a minimum. Moving the atoms along the vibration at 242i cm⁻¹ would lower the space group to Ama2. From the electrons and the real vibrations alone, the static permittivity would be 14.7 along a, 8.23 along b and 15.4 along c, with a mean of 12.8. That leaves out a polar vibration that came out imaginary or at zero, so a real crystal's value may be far higher for a field along that vibration's dipole.", "The lowest optical vibration's kinetic energy is 47% O and 47% W, and the highest one's 99% O.", "By site, the lowest vibration's kinetic energy is 47% W, 21% O1 and 16% O2.", "The structure's symmetry forbids piezoelectricity.", "The remaining notes are on the crystal's structure and ground state.", "The crystal lies 161 meV per atom above another structure of this formula, one from our own calculations in space group C2/m.", "Another structure of this formula, one from the Materials Project in space group Pnma, lies 148 meV per atom below the crystal."], "on_the_method": {"known_error": "In our tests against measurements, in r²SCAN, electronic permittivities under 5, in transition metals' compounds, were typically 10% off (4 crystals)."}}, "run_times": {"this_property": ["r²SCAN DFPT Γ-point phonons, permittivity and Born charges with their ground state (16 atoms, 48 k-points, further k-points of its own for the field's response): 74 s on 16 vCPUs (Intel Xeon)."]}}